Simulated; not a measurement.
{"formula": "BaTi4O9", "space_group": "Pmmn", "property": "a calculation that gave no result", "of": {"calculation": "a search for hops in a learned potential", "settings": {"ion": "O", "by": "interstitial"}}, "method": {"name": "a search for hops in a learned potential, for the crystal as relaxed in r²SCAN", "program": "UPET 0.3.1, and the DFT code"}, "notes": ["The remaining notes are on the crystal's structure and ground state.", "In a wide-gap oxide of Ti, V, Nb, Ta, Mo or W, the gap in r²SCAN is typically 0 to 15% below the measured edge of absorption, by our tests."], "structure": {"origin_choice": 2, "cell": {"a": 3.786, "b": 14.571, "c": 6.323}, "sites": [["Ba", "2a", 0.25, 0.25, 0.2118], ["Ti", "4e", 0.25, 0.538, 0.695], ["Ti", "4e", 0.25, 0.6284, 0.248], ["O", "2b", 0.25, 0.75, 0.1604], ["O", "4e", 0.25, 0.0104, 0.3485], ["O", "4e", 0.25, 0.0994, 0.7593], ["O", "4e", 0.25, 0.5956, 0.938], ["O", "4e", 0.25, 0.6511, 0.5431]], "relaxed_in": "r²SCAN", "starting_structure": "a calculated one from the Materials Project"}, "ground_state": {"method": "r²SCAN", "program": "dft", "energy_above_hull_meV_per_atom": 9, "magnetic_order": "none"}, "notes_on_the_results": {"notes": ["No barrier is given for interstitial O, since the search in the learned potential failed to reach the saddle of a hop that may decide the barrier, and a second search, in PET-OMat, gave no sound path either. So DFT had no sound path to calculate. The search ran in the learned potential PET-MAD, in a supercell of 112 atoms that repeats every 9.9 Å, with the crystal's lattice held. The interstitial and its saddles were then relaxed again in a cell of 224 atoms (12.7 Å), whose energies are given. The potential has no notion of charge. The interstitial can rest in several forms. Form A is at (0.06, 0.75, 0.17), with 2 Ti at 2.03 Å and 1 O at 1.46 Å. Form B, which is 0.15 eV higher, is at (0.56, 0.16, 0.47), with 2 Ti at 2.06 Å and 1 O at 1.45 Å. Form C, which is 0.01 eV higher, is a pair of O atoms 2.30 Å apart that share one O1 site. Form D, which is 0.54 eV higher, is at (0.56, 0.10, 0.06), with 2 Ti at 1.95 to 2.18 Å and 1 O at 1.46 Å. Form E, which is 0.69 eV higher, is at (0.75, 0.03, 0.02), with 2 Ti at 1.90 to 2.21 Å and 1 O at 1.46 Å. Energies are counted from the interstitial's lowest form. The interstitial's lowest hops are one from form D to form E, of 0.95 Å in the bc plane, with its saddle at 0.91 eV; one from form A to form C, of 1.15 Å in the ac plane, at 1.01 eV in the smaller cell; one from form D to form D, of 3.06 Å along a, at 1.74 eV in the smaller cell. A saddle that is given only for the smaller cell couldn't be followed into the larger. Of 80 candidate hops, 5 were followed to a saddle, and 2 of those proved to be several hops in a row. As the potential relaxes them, without DFT, the hops that it followed to a saddle cross the crystal along a at 1.74 eV, which is at best an upper limit. That figure doesn't count as a value. Halfway along, and roughly relaxed by the potential in the smaller cell, 2 hops whose saddles weren't reached lie at 0.00 eV and 0.77 eV. The search broke down there, so that is no result. One of their bands had its highest image at 17.45 eV when given up, which is no result either. The search was then repeated with PET-OMat as the potential. As the potential relaxes them, without DFT, the hops that it followed to a saddle cross the crystal along a at 1.30 eV, which is at best an upper limit. That figure doesn't count as a value. Halfway along, and roughly relaxed by the potential in the smaller cell, 2 hops whose saddles weren't reached lie at 0.25 eV and 0.38 eV. The search broke down there, so that is no result. One of their bands had its highest image at 13.54 eV when given up, which is no result either. Every barrier, place, length and energy here, but the perfect crystal's, comes from structures that the learned potential relaxed and DFT didn't. Fixed settings of the search for hops, unless a run says otherwise: BFGS relaxes the defect's forms to 0.015 eV/Å or for 150 steps, whichever comes first. Each hop is first relaxed halfway along, in up to 5 of the roomiest ways past the atoms in between. Only hops that may bear on a barrier, and a few more, get a band, by one of those ways. Another way gets one only if its middle lies below that band's top, so a lower way can be missed. A band starts with 5 to 9 images between its ends, and has springs of 1 eV/Å² and the improved tangent. FIRE moves it to 0.3 eV/Å or for 25 steps, and then, with its top image climbing and looser limits for the others, to 0.04 eV/Å or for 80 steps. A band that passes a resting place is split there. A top image that hasn't settled is then moved on its own, by BFGS. A hop is given up if its ends relax to other places, if over 0.12 eV/Å is left on its top image, or if an atom jumps over 2.2 Å between images. In a larger cell BFGS relaxes each form and saddle to 0.01 eV/Å or for 110 steps, with a saddle kept from moving along its band. Any band still running 120 minutes into the search is stopped, and so is any relaxation at 180 minutes. Within one search, any second potential only recalculates the energies, with no atom moved, and its figures aren't given here."]}, "run_times": {"this_calculation": ["The learned potential PET-MAD, relaxations and nudged elastic bands for an interstitial's hops, then single points of the smaller cell in PET-OMat (113 atoms, at least 5 paths, minima and saddles relaxed again with 225 atoms): 2.1 h on 16 vCPUs (AMD EPYC).", "The learned potential PET-OMat, relaxations and nudged elastic bands for an interstitial's hops, then single points of the smaller cell in PET-MAD (113 atoms, at least 8 paths, minima and saddles relaxed again with 225 atoms): 2.1 h on 16 vCPUs (AMD EPYC).", "Together these used 67 vCPU-hours."]}}